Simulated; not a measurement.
{"fragment": "Mo(PF3)6", "formula": "MoP6F18", "covered_by": "Mo*, 32 in the cell, or 19.4 a nm²", "face": "tetragonal MoSi₂(112)", "about": "Part of a network of reactions for the thermal atomic layer deposition of MoSi2 on itself. The slab was cut from the crystal at rev-vdW-DF2's lattice (a = 3.215, c = 7.867 Å), and is 8.3 Å thick, with its lowest 57% of atoms held and Si outermost. In rev-vdW-DF2 it had the lowest surface energy of 19 endings of 9 low-index faces that aren't polar, each in its smallest cell, at chemical potentials midway between those of the film's equilibria with its two neighbouring solids. In rev-vdW-DF2's tests of this slab with Cl, CO and an adatom, a finer k-mesh than the energies' moved an energy of adsorption by up to 0.02 eV (1.8%), a wider cell (where the site was the same) by 0.03 eV (2.3%), and more held layers by 0.09 eV (7.4%), where the percentages are of those energies' mean size. Its outer atoms shift off their symmetric places, in patterns that lie within 0.02 eV a cell of one another. The film is taken to be this form of the crystal, though it may grow in another, or be amorphous.", "method": "Plane-wave PAW DFT in our DFT code. rev-vdW-DF2 made the structures and vibrations, from starts that learned potentials proposed, and r²SCAN+rVV10, optB88-vdW and RPBE are single points on those structures. optB88-vdW is close kin to rev-vdW-DF2, so their agreement shows little. RPBE has no dispersion, so it binds large fragments too weakly, to the slab and to each other. A star marks what is adsorbed. Energies are electronic, with no zero-point energy unless they say so. PET-MAD ran with D3 dispersion. The slab is Mo32Si80, with its lowest 64 atoms held, in a cell of 1.65 nm² by 32.5 Å, with a dipole correction. Its k-mesh is 2×2 shifted for structures and 2×2 shifted for energies, which are extrapolated from a Gaussian smearing of 0.2 eV. Each energy had a search for lower electronic states. rev-vdW-DF2's also tested for a magnet, and the other methods have spin only where it found one. In a bond or a structure the slab's atoms are marked (s) and the layer's (l), and z is from the slab's highest atom under the layer alone. Atoms count as bonded within 1.22 times the sum of their covalent radii plus 0.1 Å, and hollows of different stacking aren't told apart. Wavenumbers are with the slab held still, so by the reduced mass the stretch of a bond to one of its atoms is too low, by up to about half where that atom is much the lighter. The layer is held still too, so the stretch of a heavy atom's bond to one of its light atoms can be several times too low. The layer serves as the surface. Its atoms stay near their places in the lowest arrangement found in which all touch the slab, and none of the slab's moves by over about 1.8 Å. Each energy is taken against that layer alone. Whatever the equation names is added to the whole layer. Whether such a layer would form, or last at a process's temperature, isn't tested here.", "the_layer_alone_in_rev-vdW-DF2": {"copies_by_their_bonds": {"Mo to 2 Si": 8, "Mo to 1 Mo and 3 Si": 8, "Mo to 2 Mo and 5 Si": 8, "Mo to 1 Si": 8}, "contacts_of_bonding_length_between_copies": {"Mo–Mo": 88}}, "known_errors": ["Against 9 binding energies of H, O and small molecules on Ru, Rh and Ir, derived from measurements, the mean absolute error was 0.33 eV (29% of the mean size) in rev-vdW-DF2, 0.49 (43%) in r²SCAN+rVV10, 0.33 (29%) in optB88-vdW and 0.29 (25%) in RPBE. In rev-vdW-DF2, all of them were too strong. RPBE's error is mostly that of NH₃ and two alkanes, which it binds too weakly or not at all. In rev-vdW-DF2, 7 differences between them of over 0.2 eV (0.61 on average) were 25% off, and 100% had the right sign. So rev-vdW-DF2 missed our pass mark (0.2 eV and 25%, with differences under 50% off and 85% right in sign). Trends between faces are barely tested. No measured case had a halogen, a precursor or a large ligand, or was on Mo or a compound.", "In all 26 whole reactions that were checked against tabulated enthalpies (of metal halides, carbonyls and RuO₄), all four methods put the way from the gaseous precursor to the film too far uphill, by a mean 1.6 to 1.9 eV a molecule (47% to 57% of the mean size). Their spread doesn't show this error, and how it's shared among the steps is unknown.", "That check is of clean faces. Among spectators only two values were checked, water's binding among O on Ru and CO's barrier to burning among O on Rh (with 0.44 of a layer, against the measured 0.5), and the mean absolute error was 0.18 eV (20% of the mean size) in rev-vdW-DF2, 0.33 (37%) in r²SCAN+rVV10, 0.18 (21%) in optB88-vdW and 0.27 (30%) in RPBE. These are too few for a pass.", "A lower arrangement may exist. A fragment that is no step's reactant has seldom had such a start.", "Of 161 random states and tops on covered faces, a search twice as long from another seed found one lower by over 0.1 eV for 29 (18%), by 1.12 eV at most, and only a higher one for 25. It found one for 1 of the 2 that had none.", "In 14 random cases with no spin in the narrower cells, VASP's r²SCAN+rVV10 gave the saddles' heights over their two ends within 0.008 eV of this program's on average (1.0% of their mean size), and 0.04 eV at worst."], "search": "The learned potential PET-MAD relaxed 112 starts, and then 96 changes to the lowest. The starts brought the free molecule down onto the layer, so a lower form may lie behind a barrier. Another learned potential relaxed the lowest again, with more starts. DFT relaxed 4 of the proposed structures.", "reaction": "Mo(PF3)6(g) → Mo(PF3)6*", "its_energy_eV": {"covered": {"rev-vdW-DF2": -0.76, "r²SCAN+rVV10": -1.2, "optB88-vdW": -1.0, "RPBE": 0.51, "range": "1.71 eV, 197% of their mean size (0.44 eV without RPBE)", "signs": "differ, but only by RPBE's"}, "clean": {"rev-vdW-DF2": -0.51, "r²SCAN+rVV10": -0.64, "optB88-vdW": -0.73, "RPBE": 0.34}}, "rise_from_the_clean_face_eV": {"rev-vdW-DF2": -0.25, "r²SCAN+rVV10": -0.56, "optB88-vdW": -0.27, "RPBE": 0.17, "range": "0.73 eV, 234% of their mean size (0.31 eV without RPBE)", "signs": "differ, but only by RPBE's"}, "in_rev-vdW-DF2": {"bonded": "F to 1 Mo (×3)", "bonded_on_the_clean_face": "no bond to the slab", "bonds_to_the_slab_Å": {"F2–Mo(l)": [2.43], "F9–Mo(l)": [2.37], "F21–Mo(l)": [2.49]}, "own_bonds_Å": {"Mo1–P3": 2.37, "F2–P3": 1.62, "P3–F4": 1.57, "P3–F5": 1.57, "Mo1–P7": 2.37, "F6–P7": 1.57, "P7–F8": 1.57, "P7–F9": 1.63, "Mo1–P11": 2.37, "F10–P11": 1.58, "P11–F12": 1.58, "P11–F13": 1.57, "Mo1–P15": 2.37, "F14–P15": 1.58, "P15–F16": 1.58, "P15–F17": 1.58, "Mo1–P19": 2.38, "F18–P19": 1.57, "P19–F20": 1.58, "P19–F21": 1.61, "Mo1–P23": 2.37, "F22–P23": 1.57, "P23–F24": 1.58, "P23–F25": 1.58}, "bader_charge_e": -0.23, "bader_charges_e": {"Mo1": 0.63, "F2": -0.82, "P3": 2.22, "F4": -0.81, "F5": -0.79, "F6": -0.81, "P7": 2.22, "F8": -0.79, "F9": -0.82, "F10": -0.79, "P11": 2.27, "F12": -0.79, "F13": -0.79, "F14": -0.79, "P15": 2.27, "F16": -0.79, "F17": -0.79, "F18": -0.81, "P19": 2.23, "F20": -0.79, "F21": -0.83, "F22": -0.79, "P23": 2.27, "F24": -0.79, "F25": -0.79}, "work_function_eV": {"the_layer_alone": 4.36, "with_it": 3.75}, "wavenumbers_cm-1": "14 15 17 19 20 27 27 31 38 57 58 67 73 78 81 84 87 90 92 102 115 166 167 171 190 192 194 196 197 197 201 202 203 209 212 213 309 310 311 327 328 344 348 355 357 360 362 367 396 400 402 456 457 468 477 478 501 666 682 713 801 803 803 811 813 827 829 830 846 847 850 859 861 861 897", "structure_Å": "Mo1 0.00 0.00 7.41; F2 0.92 -2.48 5.10; P3 1.46 -1.40 6.18; F4 2.61 -0.77 5.32; F5 2.33 -2.44 6.99; F6 -1.94 -1.97 5.36; P7 -1.91 -0.62 6.15; F8 -3.28 -0.78 6.91; F9 -2.51 0.34 4.98; F10 1.69 1.37 10.08; P11 1.88 0.52 8.76; F12 3.07 1.33 8.14; F13 2.71 -0.66 9.39; F14 0.12 -1.87 10.28; P15 -0.52 -1.81 8.84; F16 -2.02 -2.05 9.26; F17 -0.19 -3.29 8.39; F18 -0.71 2.68 5.37; P19 0.46 1.95 6.12; F20 1.03 3.19 6.89; F21 1.56 1.97 4.94; F22 -0.82 2.81 9.19; P23 -1.36 1.40 8.76; F24 -1.82 0.90 10.18; F25 -2.77 1.86 8.22; Mo(l) 1.03 -2.64 2.67; Mo(l) -2.21 0.56 2.64; Mo(l) 1.94 2.78 2.61"}, "notes": ["Mo(PF3)6* is bound differently on the clean face (no bond to the slab), so the two faces' values are of unlike states."], "run_times": ["a search for a fragment's layers with the learned potential PET-MAD (150 atoms): 8,400 s on 16 vCPUs (Intel Xeon).", "anneals by molecular dynamics, and relaxations with a learned potential, and not DFT (144 atoms): 134 s on one shared H100.", "relaxations with a learned potential, and not DFT, 2 runs (144 to 169 atoms): 2 to 61 s each on one shared H100.", "rev-vdW-DF2 relaxation of a slab in our DFT code, 8 runs (144 to 169 atoms): 392 to 1,580 s each on 16 vCPUs (AMD EPYC, Intel Xeon).", "rev-vdW-DF2 single point on a slab in our DFT code, with a search for lower electronic states, 4 runs (144 to 169 atoms): 47 to 640 s each on 16 vCPUs (AMD EPYC, Intel Xeon).", "a search for a fragment's poses with the learned potential PET-MAD (169 atoms): 2,313 s on 16 vCPUs (Intel Xeon).", "r²SCAN+rVV10 single point on a slab in our DFT code, with a search for lower electronic states, 2 runs (144 to 169 atoms): 206 to 298 s each on 16 vCPUs (AMD EPYC).", "optB88-vdW single point on a slab in our DFT code, with a search for lower electronic states, 2 runs (144 to 169 atoms): 69 to 92 s each on 16 vCPUs (AMD EPYC).", "RPBE single point on a slab in our DFT code, with a search for lower electronic states, 2 runs (144 to 169 atoms): 49 to 86 s each on 16 vCPUs (AMD EPYC, Intel Xeon).", "rev-vdW-DF2 force constants of an adsorbate by finite differences in our DFT code, 5 runs (169 atoms): 995 to 1,920 s each on 16 vCPUs (AMD EPYC, Intel Xeon)."]}